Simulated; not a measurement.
{"formula": "PbAuO2", "space_group": "P-1", "property": "effective masses", "method": {"name": "r²SCAN without spin–orbit coupling or phonons, as the bare bands' conductivity masses, averaged over each edge's carriers at 300 K", "program": "The DFT code and BoltzTraP2 26.3.1"}, "notes": ["A carrier's mass is the harmonic mean over directions.", "The distance to the next band is the least at one k-point, among the states within 0.1 eV of the edge.", "Spin–orbit coupling on its heavy atoms can change the masses markedly.", "Coordinates of k are in the reciprocal axes of the conventional cell."], "caution": "Some of these results are doubtful; see the notes after them.", "structure": {"cell": {"a": 3.655, "b": 5.569, "c": 6.856, "alpha": 88.29, "beta": 83.51, "gamma": 89.28}, "sites": [["Pb", "2i", 0.3083, 0.4983, 0.2597], ["Au", "1a", 0, 0, 0], ["Au", "1b", 0, 0, 0.5], ["O", "2i", 0.1261, 0.8268, 0.747], ["O", "2i", 0.2182, 0.3136, 0.5632]], "relaxed_in": "r²SCAN", "starting_structure": "a calculated one from the Materials Project"}, "values": {"electron_mass_mₑ": 0.45, "electron_masses_by_direction_mₑ": {"at 18° from [1−11]": 0.27, "at 9° from [110]": 0.39, "at 16° from [1−1−1]": 2.4}, "electron_density_of_states_mass_mₑ": 0.93, "effective_density_of_conduction_states_at_300_K_per_cm3": 2.3e+19, "conduction_bottom_at": "near k = (−0.45, 0.41, 0.37)", "distance_to_the_next_conduction_band_eV": 2.49, "hole_mass_mₑ": 0.79, "hole_masses_by_direction_mₑ": {"at 23° from [1−10]": 0.45, "at 17° from [10−1]": 0.87, "at 25° from [110]": 2.4}, "hole_density_of_states_mass_mₑ": 0.96, "effective_density_of_valence_states_at_300_K_per_cm3": 2.3e+19, "valence_top_at": "zone-boundary point k = (0.5, 0, 0)", "distance_to_the_next_valence_band_eV": 0.78}, "ground_state": {"method": "r²SCAN", "program": "dft", "energy_above_hull_meV_per_atom": 51, "magnetic_order": "none"}, "notes_on_the_results": {"notes": ["HSE06 puts the conduction bottom at zone-boundary point k = (0.5, 0.5, 0.5), so the electrons' masses may differ from these.", "The gap of these bands, 0.57 eV, is well under HSE06's with spin–orbit coupling, 1.26, so a light band's mass is probably too light.", "The remaining notes are on the crystal's structure and ground state.", "Learned potentials relaxed some other structures of this formula and put them higher, and DFT didn't calculate them, so one may still be lower.", "In our tests on compounds of Rh, Ir, Pd, Pt or Au with oxygen or a halogen, so narrow a gap in r²SCAN was typically 45 to 65% narrower than HSE06's, which may itself be too wide."], "on_the_method": {"known_error": "These bands' gap is far from HSE06's, which our tests don't cover, and a light band's mass can then be off by a factor of two or more."}}, "run_times": {"this_property": ["r²SCAN single point with band energies, 5 runs (8 atoms, 168 k-points): from 6 s (bands at 194 k-points) to 14 s (bands at 320 k-points) on 16 vCPUs, summing to 45 s.", "BoltzTraP2, band interpolation and Boltzmann transport (8 atoms, 2 bands, 700 irreducible k-points): 10 s on 4 vCPUs (Intel Xeon).", "Together these used 13 vCPU-minutes."]}}